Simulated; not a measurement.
{"material": "amorphous Al₂O₃ on AlGaAs₂", "family": "amorphous insulators on silicon, germanium and other cubic channels", "design": {"channel": "AlGaAs2", "host": "Al", "guest": null, "share": 0.3, "nitrogen": 0}, "what": "one periodic stack of amorphous Al₂O₃ and AlGaAs₂(001), with two interfaces", "formula": "Al86Ga24As40O105", "method": "A stack is periodic, with two abrupt interfaces on AlGaAs₂(001), and has no native oxide, interlayer, hydrogen or fixed charge. Both of the channel's faces end in Al and Ga. The insulator has just enough extra anions to take the electrons of the faces' cut bonds. The channel is an unstrained, ordered cell of eight atoms, and not a random alloy. The insulator was melted and quenched between the faces by the learned potential PET-MAD, with every mass set to 25 u, under restraints that keep the channel whole, its back bonds free of anions, the anions apart and the film unpolarised. Then r²SCAN relaxed it for up to about eight steps at one k-point, with the channel's inner planes held, and lined up the two sides by the potentials at their atoms. The insulator's edges are medians over 6 cells of the glass alone, which PET-MAD quenched and r²SCAN relaxed. They are from PBE0 with 1/ε∞ of exact exchange, in one snapshot of PET-MAD's zero-point and 300 K vibrations. The channel's edges are HSE06's at r²SCAN's lattice, with the valence edge raised as spin–orbit coupling raises r²SCAN's. The code is our DFT code, but for the channel's lattice and spin–orbit shift and the glass's ε∞, which are VASP's.", "check_against_measurements": {"summary": "This method failed its check, against internal photoemission from one group on 12 channels and photoemission from seven groups on silicon. Between channels, a change in the insulator's conduction edge over the channel's valence edge was 0.68 eV off (root mean square), where 0.5 was allowed and predicting no change gives 0.70. A change of insulator was 0.69 eV off for electrons, against 0.64, and 0.87 for holes, against 0.92. Without silica, both were about twice as far off as predicting no change. Against internal photoemission, the conduction edges of insulators other than silica lay 0.5 eV too low on silicon, on average, and 0.5 eV too high on germanium. Barriers for holes were 0.7 eV too high on average, and Al₂O₃'s and HfO₂'s on silicon 0.9 to 2.3 eV too high. Nine of the alloy channels weren't compared, SiGe among them. The channel's gap, which the barrier for electrons subtracts, is unchecked, as are the density, the permittivity and the bonds.", "properties": {}}, "caveats": ["The potential feels no long-range field, and it sets where the ions near the interface end up, and so the interface's dipole. Melting eight pairs again in r²SCAN moved their mean barriers by up to 0.7 eV, and the standard errors leave that out.", "A stack has a gap if r²SCAN gives it over 0.3 eV at its one k-point. The others are averaged in, and the mean is unsound if they are the majority.", "By our own rule, a cell is partly crystallised if its cations' strongest Bragg peak is over half a perfect crystal's. Glassy ones have 0.15 to 0.4 of it, and some lie between.", "The hybrid's gaps of these glasses can miss those of real films by about 2 eV either way. Silica's is 9.9 eV against a measured 8.9 (Afanas'ev and Stesmans, 2000)."], "this_stack": {"electron_barrier_ev": 1.663, "hole_barrier_ev": 3.851, "r2scan_gap_at_one_k_point_ev": 2.052}, "mean_of_all_stacks": {"electron_barrier_ev": 1.497, "hole_barrier_ev": 4.017, "percent_with_a_gap": 100.0}, "partly_crystallised": false, "strongest_bragg_peak_of_the_cations": 0.227, "mean_atom_of_the_channel_faces": {"bonds_to_insulator_anions": 2.062, "bonds_to_insulator_cations": 0.438, "bonds_along_the_face": 0.0, "share_with_under_four_bonds": 0.062}, "largest_force_left_ev_angstrom": 0.08, "quench_ps": 13.8, "structure_from_learned_potential": {"lattice_angstrom": [[11.347, 0.0, 0.0], [0.0, 11.347, 0.0], [0.0, 0.0, 31.298]], "sites_fractional": [["Al", 0.9717, 0.9656, 0.4535], ["Ga", 0.2741, 0.2717, 0.4356], ["Al", 0.9779, 0.4743, 0.4623], ["Ga", 0.302, 0.7836, 0.4508], ["Al", 0.5295, 0.0177, 0.4676], ["Ga", 0.7441, 0.2406, 0.4611], ["Al", 0.49, 0.456, 0.4534], ["Ga", 0.7452, 0.7748, 0.4374], ["As", 0.1165, 0.3853, 0.4073], ["As", 0.3838, 0.1092, 0.4105], ["As", 0.1318, 0.8714, 0.4096], ["As", 0.3889, 0.6185, 0.4114], ["As", 0.6339, 0.3653, 0.4078], ["As", 0.8789, 0.1252, 0.4124], ["As", 0.6121, 0.9009, 0.4034], ["As", 0.8792, 0.6219, 0.4108], ["Al", 0.998, 0.2484, 0.3636], ["Ga", 0.2492, 0.9997, 0.3629], ["Al", 0.0038, 0.7475, 0.3639], ["Ga", 0.2539, 0.5069, 0.3632], ["Al", 0.502, 0.2465, 0.3636], ["Ga", 0.7568, 0.008, 0.3621], ["Al", 0.501, 0.7512, 0.3628], ["Ga", 0.7512, 0.5, 0.3639], ["As", 0.1246, 0.125, 0.3172], ["As", 0.3754, 0.375, 0.3172], ["As", 0.1246, 0.625, 0.3172], ["As", 0.3754, 0.875, 0.3172], ["As", 0.6246, 0.125, 0.3172], ["As", 0.8754, 0.375, 0.3172], ["As", 0.6246, 0.625, 0.3172], ["As", 0.8754, 0.875, 0.3172], ["Al", 0.0, 0.0, 0.2719], ["Ga", 0.25, 0.25, 0.2719], ["Al", 0.0, 0.5, 0.2719], ["Ga", 0.25, 0.75, 0.2719], ["Al", 0.5, 0.0, 0.2719], ["Ga", 0.75, 0.25, 0.2719], ["Al", 0.5, 0.5, 0.2719], ["Ga", 0.75, 0.75, 0.2719], ["As", 0.1246, 0.375, 0.2266], ["As", 0.3754, 0.125, 0.2266], ["As", 0.1246, 0.875, 0.2266], ["As", 0.3754, 0.625, 0.2266], ["As", 0.6246, 0.375, 0.2266], ["As", 0.8754, 0.125, 0.2266], ["As", 0.6246, 0.875, 0.2266], ["As", 0.8754, 0.625, 0.2266], ["Al", 0.0, 0.25, 0.1813], ["Ga", 0.25, 0.0, 0.1813], ["Al", 0.0, 0.75, 0.1813], ["Ga", 0.25, 0.5, 0.1813], ["Al", 0.5, 0.25, 0.1813], ["Ga", 0.75, 0.0, 0.1813], ["Al", 0.5, 0.75, 0.1813], ["Ga", 0.75, 0.5, 0.1813], ["As", 0.1246, 0.125, 0.136], ["As", 0.3754, 0.375, 0.136], ["As", 0.1246, 0.625, 0.136], ["As", 0.3754, 0.875, 0.136], ["As", 0.6246, 0.125, 0.136], ["As", 0.8754, 0.375, 0.136], ["As", 0.6246, 0.625, 0.136], ["As", 0.8754, 0.875, 0.136], ["Al", 0.0009, 0.0007, 0.0892], ["Ga", 0.2456, 0.2563, 0.0888], ["Al", 0.0009, 0.5074, 0.0904], ["Ga", 0.2477, 0.759, 0.0875], ["Al", 0.4935, 0.0018, 0.0862], ["Ga", 0.7483, 0.2495, 0.0939], ["Al", 0.5039, 0.498, 0.0934], ["Ga", 0.7477, 0.7532, 0.0896], ["As", 0.1287, 0.3948, 0.0433], ["As", 0.3646, 0.1342, 0.0396], ["As", 0.1194, 0.8856, 0.0372], ["As", 0.393, 0.6313, 0.05], ["As", 0.6288, 0.3725, 0.049], ["As", 0.8776, 0.1413, 0.0483], ["As", 0.6217, 0.8726, 0.0381], ["As", 0.8868, 0.6416, 0.0453], ["Al", 0.9845, 0.2834, 0.0012], ["Ga", 0.1982, 0.056, 0.9918], ["Al", 0.9668, 0.7913, 0.9897], ["Ga", 0.2732, 0.5177, 0.0015], ["Al", 0.4797, 0.2858, 0.0019], ["Ga", 0.7639, 0.008, 0.0046], ["Al", 0.5453, 0.6888, 0.9983], ["Ga", 0.7722, 0.4914, 0.01], ["Al", 0.2769, 0.7226, 0.6463], ["O", 0.6788, 0.5795, 0.5745], ["Al", 0.5504, 0.3514, 0.6245], ["O", 0.0666, 0.5434, 0.7366], ["Al", 0.426, 0.2228, 0.6871], ["O", 0.3535, 0.8998, 0.7333], ["O", 0.1535, 0.4253, 0.5962], ["Al", 0.9882, 0.9521, 0.7613], ["Al", 0.6573, 0.1884, 0.9214], ["O", 0.2448, 0.8953, 0.6478], ["O", 0.2908, 0.7487, 0.5888], ["O", 0.8304, 0.8756, 0.8875], ["Al", 0.3949, 0.5779, 0.7841], ["Al", 0.6798, 0.8349, 0.8769], ["O", 0.071, 0.1848, 0.973], ["O", 0.2395, 0.9504, 0.7987], ["O", 0.2982, 0.2307, 0.6203], ["Al", 0.4195, 0.5245, 0.69], ["Al", 0.9472, 0.8807, 0.5943], ["Al", 0.5367, 0.5421, 0.5517], ["Al", 0.0371, 0.2082, 0.7632], ["O", 0.5988, 0.0343, 0.7867], ["O", 0.5785, 0.814, 0.5736], ["Al", 0.3279, 0.8273, 0.7851], ["Al", 0.8645, 0.5539, 0.8312], ["Al", 0.6488, 0.0871, 0.6471], ["O", 0.6069, 0.1526, 0.4815], ["O", 0.2277, 0.7556, 0.5054], ["Al", 0.9533, 0.0851, 0.6358], ["O", 0.0501, 0.9659, 0.5028], ["O", 0.165, 0.3556, 0.7621], ["Al", 0.8468, 0.1822, 0.7123], ["Al", 0.4476, 0.3968, 0.9269], ["O", 0.8379, 0.6311, 0.6997], ["Al", 0.8809, 0.3849, 0.9181], ["O", 0.5695, 0.1746, 0.8735], ["Al", 0.096, 0.8946, 0.6725], ["O", 0.8772, 0.3828, 0.9758], ["Al", 0.2479, 0.9134, 0.5895], ["Al", 0.5958, 0.8819, 0.7859], ["O", 0.6906, 0.7439, 0.6483], ["Al", 0.6515, 0.1288, 0.8243], ["O", 0.0952, 0.0649, 0.6629], ["O", 0.8108, 0.1164, 0.6604], ["O", 0.8911, 0.4059, 0.5789], ["O", 0.3336, 0.7847, 0.8888], ["O", 0.5533, 0.2109, 0.6537], ["O", 0.3591, 0.5223, 0.9016], ["Al", 0.3399, 0.3384, 0.7728], ["O", 0.4893, 0.6755, 0.9455], ["Al", 0.0027, 0.6163, 0.6906], ["O", 0.0091, 0.3123, 0.902], ["Al", 0.8597, 0.9889, 0.9241], ["Al", 0.6954, 0.7339, 0.5947], ["Al", 0.6622, 0.5485, 0.7858], ["O", 0.7393, 0.0754, 0.9467], ["Al", 0.2402, 0.0939, 0.8239], ["Al", 0.8737, 0.6813, 0.9022], ["O", 0.8715, 0.523, 0.8934], ["O", 0.1101, 0.9208, 0.7281], ["Al", 0.0542, 0.0806, 0.5439], ["O", 0.6522, 0.3226, 0.5811], ["Al", 0.615, 0.3041, 0.7537], ["O", 0.8628, 0.3775, 0.4736], ["Al", 0.1651, 0.1971, 0.6493], ["O", 0.9441, 0.0345, 0.5815], ["O", 0.3691, 0.3064, 0.8904], ["Al", 0.2397, 0.0086, 0.7426], ["O", 0.973, 0.7184, 0.5095], ["O", 0.2122, 0.0527, 0.9354], ["Al", 0.0878, 0.8126, 0.5194], ["Al", 0.4165, 0.1817, 0.8622], ["O", 0.9163, 0.6996, 0.8469], ["O", 0.2402, 0.6317, 0.9638], ["O", 0.6887, 0.7399, 0.4961], ["Al", 0.5406, 0.9652, 0.5744], ["O", 0.1077, 0.7251, 0.6698], ["O", 0.5361, 0.6262, 0.7885], ["O", 0.642, 0.0764, 0.589], ["O", 0.8946, 0.8298, 0.7631], ["O", 0.3889, 0.4428, 0.8138], ["O", 0.1672, 0.1285, 0.7677], ["O", 0.3923, 0.4042, 0.9802], ["O", 0.7096, 0.2137, 0.7282], ["Al", 0.3956, 0.9394, 0.6794], ["Al", 0.0809, 0.3997, 0.7092], ["O", 0.1928, 0.3361, 0.6764], ["Al", 0.6588, 0.3689, 0.8601], ["Al", 0.0112, 0.3895, 0.6163], ["O", 0.4615, 0.2772, 0.7394], ["O", 0.3906, 0.997, 0.585], ["Al", 0.5445, 0.7995, 0.5138], ["O", 0.2671, 0.2835, 0.5376], ["Al", 0.2825, 0.4075, 0.6323], ["Al", 0.1734, 0.4097, 0.5397], ["O", 0.5654, 0.9596, 0.5183], ["O", 0.4548, 0.4399, 0.5857], ["O", 0.3566, 0.0415, 0.8623], ["Al", 0.0585, 0.3226, 0.8492], ["O", 0.6303, 0.2852, 0.8103], ["O", 0.4372, 0.856, 0.472], ["Al", 0.3272, 0.1556, 0.57], ["O", 0.3766, 0.3566, 0.4681], ["O", 0.7774, 0.2303, 0.522], ["Al", 0.3384, 0.668, 0.9233], ["O", 0.0919, 0.8486, 0.5748], ["O", 0.9605, 0.7106, 0.9447], ["O", 0.9699, 0.2901, 0.7201], ["O", 0.972, 0.963, 0.8183], ["O", 0.4692, 0.213, 0.5484], ["Al", 0.7455, 0.4411, 0.5933], ["O", 0.4268, 0.3808, 0.6634], ["O", 0.6617, 0.5852, 0.979], ["O", 0.9758, 0.2233, 0.8148], ["O", 0.3603, 0.4877, 0.7389], ["O", 0.1957, 0.0577, 0.5671], ["Al", 0.7913, 0.7342, 0.742], ["O", 0.7209, 0.4841, 0.8321], ["O", 0.3462, 0.2149, 0.8114], ["O", 0.3058, 0.5646, 0.6525], ["O", 0.3341, 0.0936, 0.6948], ["O", 0.4205, 0.7799, 0.6676], ["O", 0.9742, 0.455, 0.815], ["Al", 0.8349, 0.781, 0.5139], ["Al", 0.9108, 0.3205, 0.5252], ["Al", 0.1009, 0.1499, 0.9166], ["O", 0.0262, 0.2214, 0.5286], ["O", 0.1704, 0.4347, 0.8408], ["O", 0.7944, 0.6253, 0.7815], ["O", 0.5523, 0.9684, 0.6653], ["Al", 0.4072, 0.3544, 0.5278], ["Al", 0.4203, 0.8965, 0.8687], ["O", 0.5459, 0.2612, 0.9517], ["Al", 0.6987, 0.5354, 0.6913], ["O", 0.5547, 0.6034, 0.6906], ["O", 0.9527, 0.9071, 0.6487], ["Al", 0.1072, 0.4872, 0.789], ["O", 0.6464, 0.8032, 0.7349], ["O", 0.6649, 0.4515, 0.74], ["O", 0.1509, 0.1807, 0.8611], ["O", 0.78, 0.0961, 0.8499], ["O", 0.283, 0.6806, 0.787], ["O", 0.4638, 0.667, 0.5297], ["Al", 0.5732, 0.7677, 0.6827], ["O", 0.4603, 0.8503, 0.813], ["O", 0.8842, 0.9208, 0.9752], ["O", 0.688, 0.4416, 0.6465], ["O", 0.2868, 0.5138, 0.5316], ["O", 0.5597, 0.9111, 0.8916], ["Al", 0.3096, 0.6632, 0.5414], ["O", 0.5351, 0.4471, 0.5078], ["O", 0.0028, 0.4774, 0.6629], ["O", 0.0461, 0.4477, 0.5114], ["O", 0.9346, 0.0883, 0.7441], ["Al", 0.9299, 0.0961, 0.8449], ["Al", 0.6337, 0.1936, 0.5443], ["Al", 0.3113, 0.4298, 0.8615], ["O", 0.0193, 0.2368, 0.627], ["O", 0.8265, 0.8014, 0.5711], ["Al", 0.613, 0.596, 0.9243], ["O", 0.709, 0.6924, 0.8991], ["O", 0.9697, 0.0726, 0.8999], ["O", 0.7526, 0.3034, 0.9002], ["Al", 0.8714, 0.8387, 0.8256], ["O", 0.5779, 0.4571, 0.9009], ["O", 0.8478, 0.8814, 0.4693], ["O", 0.7118, 0.8342, 0.8209]]}, "structure_after_r2scan": {"lattice_angstrom": [[11.347, 0.0, 0.0], [0.0, 11.347, 0.0], [0.0, 0.0, 31.298]], "sites_fractional": [["Al", 0.9688, 0.9598, 0.4531], ["Ga", 0.2683, 0.2666, 0.4376], ["Al", 0.9738, 0.4698, 0.4625], ["Ga", 0.2983, 0.779, 0.4505], ["Al", 0.5264, 0.0111, 0.4676], ["Ga", 0.7409, 0.2356, 0.4615], ["Al", 0.4877, 0.4523, 0.4535], ["Ga", 0.7425, 0.7699, 0.4368], ["As", 0.1144, 0.3827, 0.4081], ["As", 0.3796, 0.1071, 0.4112], ["As", 0.1302, 0.8689, 0.4092], ["As", 0.387, 0.6152, 0.4115], ["As", 0.6324, 0.3625, 0.4081], ["As", 0.8771, 0.1218, 0.413], ["As", 0.6115, 0.8977, 0.4033], ["As", 0.8763, 0.6181, 0.4109], ["Al", 0.9964, 0.2461, 0.3639], ["Ga", 0.2478, 0.9984, 0.3627], ["Al", 0.0013, 0.7449, 0.3639], ["Ga", 0.2519, 0.504, 0.3633], ["Al", 0.4994, 0.2452, 0.3639], ["Ga", 0.7558, 0.0063, 0.3621], ["Al", 0.4991, 0.7489, 0.3629], ["Ga", 0.7489, 0.4973, 0.3636], ["As", 0.1246, 0.125, 0.3172], ["As", 0.3754, 0.375, 0.3172], ["As", 0.1246, 0.625, 0.3172], ["As", 0.3754, 0.875, 0.3172], ["As", 0.6246, 0.125, 0.3172], ["As", 0.8754, 0.375, 0.3172], ["As", 0.6246, 0.625, 0.3172], ["As", 0.8754, 0.875, 0.3172], ["Al", 0.0, 0.0, 0.2719], ["Ga", 0.25, 0.25, 0.2719], ["Al", 0.0, 0.5, 0.2719], ["Ga", 0.25, 0.75, 0.2719], ["Al", 0.5, 0.0, 0.2719], ["Ga", 0.75, 0.25, 0.2719], ["Al", 0.5, 0.5, 0.2719], ["Ga", 0.75, 0.75, 0.2719], ["As", 0.1246, 0.375, 0.2266], ["As", 0.3754, 0.125, 0.2266], ["As", 0.1246, 0.875, 0.2266], ["As", 0.3754, 0.625, 0.2266], ["As", 0.6246, 0.375, 0.2266], ["As", 0.8754, 0.125, 0.2266], ["As", 0.6246, 0.875, 0.2266], ["As", 0.8754, 0.625, 0.2266], ["Al", 0.0, 0.25, 0.1813], ["Ga", 0.25, 0.0, 0.1813], ["Al", 0.0, 0.75, 0.1813], ["Ga", 0.25, 0.5, 0.1813], ["Al", 0.5, 0.25, 0.1813], ["Ga", 0.75, 0.0, 0.1813], ["Al", 0.5, 0.75, 0.1813], ["Ga", 0.75, 0.5, 0.1813], ["As", 0.1246, 0.125, 0.136], ["As", 0.3754, 0.375, 0.136], ["As", 0.1246, 0.625, 0.136], ["As", 0.3754, 0.875, 0.136], ["As", 0.6246, 0.125, 0.136], ["As", 0.8754, 0.375, 0.136], ["As", 0.6246, 0.625, 0.136], ["As", 0.8754, 0.875, 0.136], ["Al", 0.0005, 0.0001, 0.0885], ["Ga", 0.2455, 0.2554, 0.089], ["Al", 0.0012, 0.5061, 0.0903], ["Ga", 0.2463, 0.7596, 0.0875], ["Al", 0.4929, 0.0005, 0.0862], ["Ga", 0.7474, 0.2499, 0.0938], ["Al", 0.5029, 0.4988, 0.093], ["Ga", 0.7473, 0.7525, 0.0898], ["As", 0.1268, 0.3909, 0.043], ["As", 0.3616, 0.1309, 0.0396], ["As", 0.1168, 0.8831, 0.0361], ["As", 0.3901, 0.631, 0.0495], ["As", 0.6263, 0.3714, 0.0484], ["As", 0.874, 0.139, 0.0478], ["As", 0.6184, 0.8678, 0.038], ["As", 0.8848, 0.6391, 0.0452], ["Al", 0.981, 0.2799, 0.001], ["Ga", 0.193, 0.0562, 0.9915], ["Al", 0.9616, 0.7854, 0.9895], ["Ga", 0.2699, 0.5146, 0.0016], ["Al", 0.4758, 0.2826, 0.0022], ["Ga", 0.7603, 0.0036, 0.0048], ["Al", 0.5419, 0.684, 0.9972], ["Ga", 0.7699, 0.4895, 0.0094], ["Al", 0.2711, 0.7123, 0.6456], ["O", 0.6731, 0.5708, 0.5747], ["Al", 0.5437, 0.3408, 0.6235], ["O", 0.0582, 0.5322, 0.7364], ["Al", 0.4175, 0.2127, 0.686], ["O", 0.3453, 0.8903, 0.7326], ["O", 0.1473, 0.4135, 0.5959], ["Al", 0.9794, 0.9407, 0.7604], ["Al", 0.6489, 0.1802, 0.9216], ["O", 0.2382, 0.8842, 0.6474], ["O", 0.2869, 0.7397, 0.5884], ["O", 0.823, 0.8659, 0.8875], ["Al", 0.3865, 0.5678, 0.7832], ["Al", 0.6727, 0.826, 0.8762], ["O", 0.0661, 0.1795, 0.9729], ["O", 0.2328, 0.9409, 0.7982], ["O", 0.2913, 0.2216, 0.6195], ["Al", 0.4131, 0.5147, 0.689], ["Al", 0.9432, 0.8701, 0.5936], ["Al", 0.5314, 0.535, 0.5516], ["Al", 0.0276, 0.1961, 0.7626], ["O", 0.5933, 0.025, 0.7866], ["O", 0.5748, 0.8059, 0.5731], ["Al", 0.3213, 0.8184, 0.7842], ["Al", 0.8553, 0.544, 0.831], ["Al", 0.6418, 0.0775, 0.6467], ["O", 0.604, 0.1462, 0.4817], ["O", 0.2246, 0.7501, 0.505], ["Al", 0.947, 0.0748, 0.6352], ["O", 0.0465, 0.9583, 0.5026], ["O", 0.1572, 0.3459, 0.7617], ["Al", 0.8384, 0.1718, 0.7115], ["Al", 0.4387, 0.3884, 0.9267], ["O", 0.83, 0.6178, 0.6995], ["Al", 0.8734, 0.3767, 0.9178], ["O", 0.5612, 0.1674, 0.8735], ["Al", 0.0895, 0.8834, 0.6718], ["O", 0.8736, 0.3786, 0.9756], ["Al", 0.2433, 0.9043, 0.5891], ["Al", 0.5896, 0.8728, 0.7851], ["O", 0.6853, 0.7361, 0.6479], ["Al", 0.6435, 0.1197, 0.8244], ["O", 0.0891, 0.0539, 0.6619], ["O", 0.8042, 0.105, 0.6598], ["O", 0.8849, 0.398, 0.5789], ["O", 0.3272, 0.7757, 0.8876], ["O", 0.5452, 0.2006, 0.6527], ["O", 0.3488, 0.5133, 0.9015], ["Al", 0.3315, 0.3288, 0.772], ["O", 0.4827, 0.6665, 0.9451], ["Al", 0.9957, 0.6053, 0.6904], ["O", 0.0002, 0.3014, 0.9015], ["Al", 0.8522, 0.98, 0.9239], ["Al", 0.691, 0.7253, 0.5943], ["Al", 0.6536, 0.5361, 0.7858], ["O", 0.7326, 0.0678, 0.9467], ["Al", 0.2327, 0.0843, 0.8232], ["Al", 0.8662, 0.6732, 0.9016], ["O", 0.8636, 0.5145, 0.8932], ["O", 0.1017, 0.9105, 0.7274], ["Al", 0.0488, 0.0727, 0.5436], ["O", 0.6465, 0.3129, 0.5807], ["Al", 0.606, 0.2922, 0.753], ["O", 0.8588, 0.3728, 0.4735], ["Al", 0.1586, 0.1866, 0.6487], ["O", 0.9396, 0.0239, 0.581], ["O", 0.3602, 0.298, 0.8903], ["Al", 0.2315, 0.9988, 0.7418], ["O", 0.9694, 0.7107, 0.5086], ["O", 0.2085, 0.0506, 0.935], ["Al", 0.084, 0.8051, 0.5187], ["Al", 0.4075, 0.1735, 0.8619], ["O", 0.9081, 0.6895, 0.8462], ["O", 0.2339, 0.6276, 0.9639], ["O", 0.6851, 0.7338, 0.4953], ["Al", 0.5358, 0.9568, 0.5741], ["O", 0.1006, 0.714, 0.6697], ["O", 0.5279, 0.6139, 0.7887], ["O", 0.6372, 0.0677, 0.5888], ["O", 0.8872, 0.8175, 0.7624], ["O", 0.3775, 0.4338, 0.8133], ["O", 0.1585, 0.118, 0.7672], ["O", 0.3879, 0.3997, 0.9804], ["O", 0.7008, 0.2032, 0.727], ["Al", 0.3887, 0.9292, 0.6788], ["Al", 0.074, 0.3887, 0.7089], ["O", 0.1865, 0.3249, 0.6763], ["Al", 0.6499, 0.3589, 0.8602], ["Al", 0.0046, 0.3791, 0.6158], ["O", 0.4524, 0.2664, 0.7385], ["O", 0.3853, 0.9875, 0.5841], ["Al", 0.5409, 0.7928, 0.5131], ["O", 0.263, 0.2755, 0.5361], ["Al", 0.2751, 0.3969, 0.632], ["Al", 0.1686, 0.4013, 0.5393], ["O", 0.5617, 0.9528, 0.5182], ["O", 0.4502, 0.4306, 0.5849], ["O", 0.35, 0.0324, 0.8615], ["Al", 0.0495, 0.3114, 0.8486], ["O", 0.6219, 0.2755, 0.8098], ["O", 0.4334, 0.8516, 0.4719], ["Al", 0.3218, 0.147, 0.569], ["O", 0.3753, 0.3524, 0.4677], ["O", 0.7744, 0.2239, 0.5221], ["Al", 0.3314, 0.6602, 0.9226], ["O", 0.0879, 0.8389, 0.5743], ["O", 0.9504, 0.7037, 0.9448], ["O", 0.9622, 0.2789, 0.7197], ["O", 0.9625, 0.9529, 0.8174], ["O", 0.4641, 0.204, 0.5477], ["Al", 0.7391, 0.4312, 0.5931], ["O", 0.4198, 0.3711, 0.6625], ["O", 0.6587, 0.5825, 0.9783], ["O", 0.9672, 0.2119, 0.8143], ["O", 0.354, 0.4774, 0.7379], ["O", 0.1904, 0.0491, 0.5668], ["Al", 0.7833, 0.7222, 0.7414], ["O", 0.7123, 0.4736, 0.8324], ["O", 0.3383, 0.2059, 0.811], ["O", 0.2991, 0.5545, 0.6518], ["O", 0.3263, 0.0834, 0.6938], ["O", 0.4138, 0.7692, 0.6677], ["O", 0.9639, 0.4439, 0.8145], ["Al", 0.8313, 0.7732, 0.5131], ["Al", 0.9074, 0.3146, 0.5247], ["Al", 0.093, 0.143, 0.916], ["O", 0.0215, 0.214, 0.5286], ["O", 0.1603, 0.4242, 0.8406], ["O", 0.7848, 0.6145, 0.7812], ["O", 0.5448, 0.9585, 0.6647], ["Al", 0.4044, 0.3466, 0.5273], ["Al", 0.4138, 0.8879, 0.8678], ["O", 0.5384, 0.254, 0.9519], ["Al", 0.6915, 0.5228, 0.6913], ["O", 0.5486, 0.5928, 0.6899], ["O", 0.9466, 0.896, 0.648], ["Al", 0.0969, 0.4756, 0.7886], ["O", 0.6389, 0.7931, 0.7345], ["O", 0.6561, 0.4398, 0.74], ["O", 0.1431, 0.1709, 0.8605], ["O", 0.7718, 0.0872, 0.85], ["O", 0.2765, 0.6723, 0.786], ["O", 0.4595, 0.6601, 0.5291], ["Al", 0.567, 0.7576, 0.6818], ["O", 0.454, 0.8417, 0.8122], ["O", 0.8794, 0.9158, 0.9756], ["O", 0.681, 0.43, 0.6462], ["O", 0.2813, 0.5066, 0.5316], ["O", 0.5527, 0.9023, 0.8909], ["Al", 0.3053, 0.6559, 0.5407], ["O", 0.5332, 0.4406, 0.5077], ["O", 0.9972, 0.4668, 0.6626], ["O", 0.04, 0.4404, 0.512], ["O", 0.9251, 0.0768, 0.7434], ["Al", 0.9215, 0.0852, 0.8446], ["Al", 0.6298, 0.1851, 0.5435], ["Al", 0.3014, 0.4211, 0.8612], ["O", 0.0125, 0.227, 0.6269], ["O", 0.8228, 0.7908, 0.5705], ["Al", 0.6062, 0.5871, 0.9237], ["O", 0.701, 0.6831, 0.8978], ["O", 0.9632, 0.0621, 0.8995], ["O", 0.7443, 0.2954, 0.9005], ["Al", 0.864, 0.828, 0.8247], ["O", 0.5689, 0.4484, 0.9007], ["O", 0.8448, 0.8758, 0.4689], ["O", 0.7049, 0.8256, 0.8203]]}, "definitions": "The barrier for holes is the channel's valence edge less the insulator's, and that for electrons is the insulator's conduction edge less the channel's. By our own rule, the glass's valence edge passes over one filled level for every 20 anions, which in oxides usually puts it 0.2 to 0.7 eV under the highest, and with nitrogen can put it further. Its conduction edge passes over up to as many empty levels that are spread over fewer than ten atoms.", "run_times": ["r²SCAN and HSE06 on the channel's crystal in our DFT code (8 atoms): 41 s on 16 vCPUs (AMD EPYC).", "melt, quench and vibrations of the glass with PET-MAD, 6 runs (125 atoms): 1,840 to 2,189 s each on 4 vCPUs (Intel Xeon).", "r²SCAN relaxation of the glass in our DFT code, 6 runs (125 atoms): 111 to 282 s each on 16 vCPUs (AMD EPYC, Intel Xeon).", "levels of the glass in our DFT code, once with HSE06 and twice with dielectric-dependent PBE0, 6 runs (125 atoms): 141 to 354 s each on 16 vCPUs (AMD EPYC, Intel Xeon).", "melt and quench of the insulator on the channel with PET-MAD, 10 runs (255 atoms): 1,080 to 1,514 s each on 16 vCPUs (AMD EPYC).", "r²SCAN relaxation of the stack in our DFT code, 10 runs (255 atoms): 149 to 390 s each on 16 vCPUs (AMD EPYC, Intel Xeon)."]}